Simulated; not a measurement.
{"formula": "RbGdSe2", "space_group": "R-3m", "property": "Bader charges", "method": {"name": "r²SCAN+rVV10, with Bader's analysis of the density", "program": "our DFT code", "known_error": "In our tests on over 100 crystals, our DFT code's and VASP's mean charges of an element differed by 0.01 e in the median, and by about 0.3 e at most, in perchlorates, where our DFT code's match a calculation with all the electrons."}, "notes": ["A Bader charge is not an oxidation state: in a salt it's usually smaller, and in an alloy it also counts how the atoms share the space.", "Our own script averages the atoms' charges, and gives any maximum of the density on a bond between two like atoms of a non-metal or metalloid to those atoms.", "The remaining notes are on the crystal's structure and ground state.", "The gap in r²SCAN+rVV10 is typically 20 to 30% too narrow, by our tests.", "r²SCAN+rVV10 can choose the wrong magnetic order, or give one to a crystal that really has none."], "values": {"mean_charges_e": {"Rb": 0.79, "Gd": 1.88, "Se": -1.33}, "mean_basin_volumes_Å3": {"Rb": 28.2, "Gd": 17.7, "Se": 38.5}}, "structure": {"cell": {"a": 4.242, "c": 23.685}, "sites": [["Rb", "3a", 0, 0, 0], ["Gd", "3b", 0, 0, 0.5], ["Se", "6c", 0, 0, 0.233]], "relaxed_in": "r²SCAN+rVV10", "starting_structure": "a measured one from the Crystallography Open Database"}, "ground_state": {"method": "r²SCAN+rVV10", "program": "our DFT code", "energy_above_hull_meV_per_atom": 0, "magnetic_order": "antiferromagnetic"}, "run_times": {"this_property": ["Our DFT code, r²SCAN+rVV10 single point with Bader charges (8 atoms, 196 k-points, spin-polarised): 26 s on 16 vCPUs (AMD EPYC)."]}}